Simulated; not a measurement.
{"formula": "PoO2", "space_group": "Fm-3m", "property": "point defect", "of": {"defect": "Po vacancy"}, "method": {"name": "HSE06 supercell at one k-point, with the atoms held where r²SCAN left them after a search in PBEsol, and corrected for its size", "program": "VASP 6.6.1, with our DFT code for the band gap and the permittivities, and pydefect 0.10.1 for the correction", "known_error": "This sort of defect wasn't checked systematically, but donors' levels deeper than 0.1 eV were 0.3 eV from measured ones on average, and anion vacancies' 0.5 eV."}, "notes": ["Charges from +4 to −4 were calculated, in a supercell of 60 atoms whose images lie 10.2 Å apart. There, at one mean-value k-point, away from Γ, VASP relaxed 56 defect structures with PBEsol, and then, with r²SCAN, the best at each charge that the defect held. A relaxation stops, often at its first step in the second functional, once it is predicted to gain under 4 meV more in the first or 8 meV in the second, and that gain is counted. One that runs out of steps may have up to 50 meV left. The size correction (after Kumagai and Oba) uses a static permittivity of over 200.", "Each charge's spin was chosen at a k-point that splits degenerate levels, and in PBEsol unless another came close there, so a higher one may be the true one. Only the nearest neighbours are listed, so longer bonds may be left out.", "In such a compound of Po, HSE06's gap may be too wide as well as too narrow, and the levels' depths err with it.", "The remaining notes are on the crystal's structure and ground state.", "A real form can lie above another if it is made at high pressure or temperature. DFT can also misrank two forms, as r²SCAN puts rutile above anatase, and hcp Co above bcc.", "Nearly all the compounds of Po from which the hull is built are copies of like elements' compounds, so a missing competing phase is likelier than usual.", "Without spin–orbit coupling, the gap in r²SCAN of a compound of Pb, Bi or Po can be far wider than the real one, as it is in PbTe and Bi₂Te₃.", "With spin–orbit coupling a gap in r²SCAN is usually too narrow, so it needn't be nearer the real one than the gap without."], "caution": "Some of these results are doubtful; see the notes after them.", "structure": {"cell": {"a": 5.453}, "sites": [["Po", "4a", 0, 0, 0], ["O", "8c", 0.25, 0.25, 0.25]], "relaxed_in": "r²SCAN", "starting_structure": "a measured one from the Crystallography Open Database"}, "values": {"host_band_gap_eV": 2.58, "stable_charges": null, "transition_levels": [{"charges": "+4/+3", "above_valence_band_eV": null, "below_conduction_band_eV": null}, {"charges": "+3/+1", "above_valence_band_eV": null, "below_conduction_band_eV": null}, {"charges": "+1/0", "above_valence_band_eV": null, "below_conduction_band_eV": null}, {"charges": "0/-4", "above_valence_band_eV": null, "below_conduction_band_eV": null}]}, "ground_state": {"method": "r²SCAN", "program": "our DFT code", "energy_above_hull_meV_per_atom": 73, "magnetic_order": "none"}, "notes_on_the_results": {"notes": ["VASP then ran HSE06 on eight of the defect's structures and on the perfect cell, with the atoms held. Those are the states that were stable in r²SCAN or might become so, and the hybrid hasn't tested any other charge. The valence-band top is the perfect cell's highest level, moved by r²SCAN's step from its k-point to the true top, and the gap of 2.6 eV is HSE06's by our DFT code. These values leave out spin–orbit coupling, which narrows the ground state's gap by 0.62 eV.", "The study in r²SCAN has these doubts. The closed shell at a charge of +2 came out unstable beside a stable open one, from whose structure it wasn't started. So a lower form or spin of it may have been missed, and its energy and levels aren't settled. Whether a charge more positive than −3 is stable isn't known, since that turns on an energy that this method can't give. The hybrid ran only on its structures, so a level beside a charge of +2 isn't settled here either.", "As the Fermi level rises through the gap, the defect's charge seems to go from +4 to +3, then +1, then 0, then −4. (+4/+3) isn't settled, and came out 0.30 eV above the valence-band top and 2.29 eV below the conduction-band bottom. (+3/+1) isn't settled, and came out 0.65 eV above the valence-band top and 1.93 eV below the conduction-band bottom. It takes more than one electron at once (negative U), and there the charge +2 lies 0.60 eV higher. (+1/0) isn't settled, and came out 0.80 eV above the valence-band top and 1.78 eV below the conduction-band bottom. (0/−4) isn't settled: at a charge of −3, the search for a trapped hole found only one that has at most a quarter of its orbital on any one atom, and whose depth this method can't give. Whatever that state's energy, the charges −2 and −4 cross 0.69 eV above the valence-band top and 1.89 eV below the conduction-band bottom. The charge of 0 may not be stable at all, since the state at a charge of −3 may lie lower.", "Counting from the valence-band top, the study from r²SCAN's energies, in the same gap, has (+4/+3) at 0.67 eV; (+3/0) at 0.76 eV; (0/−4) unsettled at 0.77 eV. Not all of that study's levels are settled.", "At a charge of −4, its 8 nearest O (at first 2.36 Å away) move about 0.25 Å outwards. At a charge of 0, with two unpaired electrons and 92% of the atoms' spin on two O, one O atom nearby moves 1.3 Å towards the site, and then has 1 O at 1.24 Å, while one other O atom moves 0.9 Å towards the site. At a charge of +1, with one unpaired electron and 91% of the atoms' spin on three O, one O atom nearby moves 2.0 Å, into the empty site, and then has 2 O at 1.36 Å, while one other O atom moves 1.0 Å towards the site. At a charge of +3, with one unpaired electron and 90% of the atoms' spin on two O, one O atom nearby moves 1.5 Å towards the site, and then has 1 O at 1.31 Å, while 2 other O atoms move 0.8 to 1.3 Å towards the site, and 4 atoms have between them formed 2 O–O bonds of 1.27 to 1.31 Å. At a charge of +4, one O atom nearby moves 1.8 Å, and then has 1 O at 1.26 Å, while 3 other O atoms move 1.2 to 1.6 Å, and 4 atoms have between them formed 2 O–O bonds of 1.26 Å.", "At a charge of +3, HSE06 leaves a force of 1.6 eV/Å, net of any in the perfect cell, on an atom, so that state might gain up to some tenths of an eV by relaxing.", "At a charge of +4 at least one starting structure didn't settle, or rearranged the whole cell, and is left out. At a charge of −2 or above, the vacancy's holes can bond the anions around it in many ways. So further starting structures brought those anions together, or moved one towards the empty site. The most promising new structures, if any, were also relaxed in r²SCAN, and count where it finds them clearly lower. A still lower one isn't ruled out. That near the valence-band top, and at so high a charge, (+4/+3) may not lie in the gap at all, given the error of the correction for the cell's size.", "These further numbers aren't settled. By HSE06's own states, at +4, +3, +2, +1, 0, −1, −2 and −4, (0/−4) lies 0.86 eV above the valence-band top.", "The remaining notes are on the crystal's structure and ground state.", "Its volume ends 9% smaller than in the measured structure from which it began, which is beyond the usual error.", "The crystal lies 73 meV per atom above another structure of this formula, one built by analogy with a form of TeO₂, in space group Pbca."]}, "run_times": {"this_property": ["Our DFT code, r²SCAN single point (3 atoms, 6×6×6 k-mesh): 2 s on 4 vCPUs (AMD EPYC).", "Our DFT code, HSE06 single point with band energies (3 atoms, 6×6×6 k-mesh, bands at 2 k-points): 9 s on 16 vCPUs (AMD EPYC).", "Our DFT code, r²SCAN single point with band energies (3 atoms, 432 k-points, bands at 4 k-points): 2 s on 4 vCPUs (AMD EPYC).", "Our DFT code, r²SCAN DFPT Γ-point phonons, permittivity and Born charges with their ground state (3 atoms, 6×6×6 k-mesh, 6×6×6 k-mesh for the field's response in a reduced basis, 10×10×10 k-mesh for the sum of the electric susceptibility): 22 s on 4 vCPUs (Intel Xeon 6975P-C).", "Our DFT code, r²SCAN DFPT Γ-point phonons with their ground state (3 atoms, 1,024 k-points): 1.9 min on 4 vCPUs (AMD EPYC 7R43).", "pydefect, finite-size charge corrections, 71 runs: 2 to 3 s each on 4 vCPUs, summing to 2.6 min.", "Its runs, timed or not, include those on the perfect crystal, and the semilocal search for the defect's structures."]}}